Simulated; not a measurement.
{"formula": "Ca6Se5", "space_group": "C2/m", "property": "spin–orbit splittings at the band edges", "method": {"name": "r²SCAN with spin–orbit coupling", "program": "dft", "known_error": "In our tests on 11 semiconductors with no atom heavier than tellurium, r²SCAN's split-off energies were typically 5% under the measured ones (in Carrier and Wei, arXiv:cond-mat/0403409), while its gaps are usually too narrow, and its spin splittings have had only one test against measurement (Sakano et al., arXiv:1205.3005)."}, "notes": ["The bands, and so the gap, were made self-consistent with spin–orbit coupling, with no atom moved.", "The crystal has an inversion, which with time reversal keeps every level twofold, so no band's spins are split.", "Coordinates of k are in the reciprocal axes of the conventional cell."], "caution": "The crystal's structure or ground state is in some doubt; see the notes after the results.", "structure": {"cell": {"a": 7.194, "b": 12.459, "c": 7.195, "beta": 109.5}, "sites": [["Ca", "4i", 0.2534, 0, 0.7481], ["Ca", "8j", 0.2471, 0.3355, 0.7477], ["Se", "2a", 0, 0, 0], ["Se", "4g", 0, 0.3324, 0], ["Se", "4h", 0, 0.1666, 0.5]], "relaxed_in": "r²SCAN+rVV10", "starting_structure": "a calculated one from the Alexandria database"}, "values": {"r²SCAN_gap_without_the_coupling_eV": 0.53, "r²SCAN_gap_with_the_coupling_eV": 0.53, "valence_top_at": "near k = (0.31, 0.06, 0.31)", "conduction_bottom_at": "zone-boundary point k = (0, 1, 0)", "valence_spin_splitting_meV": 0, "valence_spin_splitting_coefficient_α_eV_Å": 0, "conduction_spin_splitting_meV": 0, "conduction_spin_splitting_coefficient_α_eV_Å": 0}, "ground_state": {"method": "r²SCAN+rVV10", "program": "dft", "energy_above_hull_meV_per_atom": 50, "magnetic_order": "none"}, "notes_on_the_results": {"notes": ["Without the coupling, neither edge is a threefold level that lies clear of the other bands, so no split-off energy is given.", "The remaining notes are on the crystal's structure and ground state.", "At its size, the gap in r²SCAN+rVV10 is typically 20 to 40% too narrow, by our tests, and can be under half the real one."]}, "run_times": {"this_property": ["r²SCAN single point, 2 runs (11 atoms): 9 s (32 k-points) and 20 s (135 k-points) on 4 vCPUs (AMD EPYC).", "r²SCAN single point with band energies, 2 runs (11 atoms, 84 k-points): 14 s (bands at 38 k-points) and 22 s (bands at 152 k-points) on 16 vCPUs (AMD EPYC).", "r²SCAN single point with band energies (11 atoms, 84 k-points, bands at 17 k-points): 19 s on 4 vCPUs (AMD EPYC).", "r²SCAN+SOC single point with band energies (11 atoms, 60 k-points, with a search for the band edges over many further k-points): 28 s on 16 vCPUs (AMD EPYC).", "Together these used 20 vCPU-minutes."]}}